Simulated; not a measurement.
{"formula": "Ca2PtGe3", "space_group": "P6/mmm", "property": "orbital make-up of the electronic states", "method": {"name": "r²SCAN, with Löwdin's projections of the states", "program": "our DFT code", "known_error": "In our tests on 61 crystals, our DFT code and VASP agreed within 0.05 eV on a centre and 1 point on a share nine times in ten, but another choice of orbitals often changes a share by 10 to 60% of itself, and typically moves a centre by 0.1 eV, or by 0.3 for an early metal's d and 0.7 for a metal's p."}, "notes": ["Our DFT code projects the states on free atoms' orbitals, made orthogonal by Löwdin's method, and our own script averages over energy, so counts and shares are approximate.", "A shell's centre is the mean energy of the middle 80% of its filled states, over all its element's atoms, and its marks are the means around their 10% and 90% points. Its count includes its share of the bonds, so a formally empty shell has one too.", "Energies are from the Fermi level, and states are counted down to −12 eV, or −17 for Ge 4s and Ge 4p. A shell may have gaps between its marks, so its centre is a mean and needn't be a level. Weight in a distant band can pull a mark far out, and the centre too.", "Densities of states are of both spins, and are converged to about 5%, except beside narrow peaks and in dips. Those at the Fermi level are averaged over about 0.1 eV, so beside a steep edge they take in its tail.", "The rest of the states lies in shells that aren't named, such as most elements' outer s, or in no orbital, as between the atoms. Most metals' empty p shells aren't projected on, so their neighbours' counts and shares take in part of that weight.", "The empty d shell of Ca is projected on for the shares, and not for the counts.", "The d shell of Ca is wide enough to take in part of the neighbours' states, so its weight at the Fermi level can be too high.", "These states are calculated without spin–orbit coupling, which would split Pt 5d."], "values": {"filled_shells": {"Pt 5d": {"electrons_per_atom": 9.2, "centre_eV": -3.36, "lower_mark_eV": -4.9, "upper_mark_eV": -1.7}, "Ge 4s": {"electrons_per_atom": 1.5, "centre_eV": -8.92, "lower_mark_eV": -11.3, "upper_mark_eV": -3.3}, "Ge 4p": {"electrons_per_atom": 3.3, "centre_eV": -3.07, "lower_mark_eV": -7.2, "upper_mark_eV": -0.7}}, "states_at_the_fermi_level_per_eV_per_atom": 0.23, "mean_states_per_eV_per_atom_in_ranges_from_the_fermi_level": {"−1.5 to 0 eV": 0.45, "−0.3 to 0 eV": 0.27, "0 to 0.3 eV": 0.21, "0 to 1.5 eV": 0.27}, "shares_at_the_fermi_level_percent": {"Ge 4p": 54, "Ca 3d": 25, "Pt 5d": 11, "Ge 4s": 2, "the rest": 9}, "states_at_the_fermi_level_per_eV_per_atom_of_its_element": {"Ca 3d": 0.18, "Pt 5d": 0.15, "Ge 4s": 0.008, "Ge 4p": 0.25}}, "structure": {"cell": {"a": 8.456, "c": 4.23}, "sites": [["Ca", "1a", 0, 0, 0], ["Ca", "3f", 0.5, 0, 0], ["Pt", "2d", "1/3", "2/3", 0.5], ["Ge", "6m", 0.1672, 0.3344, 0.5]], "relaxed_in": "r²SCAN", "starting_structure": "a calculated one from the Open Quantum Materials Database"}, "ground_state": {"method": "r²SCAN", "program": "our DFT code", "energy_above_hull_meV_per_atom": 0, "magnetic_order": "none"}, "notes_on_the_results": {"notes": ["Within 1.5 eV of the Fermi level the density of states, per eV and atom and averaged over about 0.1 eV, is highest (0.73) at −1.35 eV. It stays above half of that from −2.68 to −0.48 eV. Within 1.5 eV of the Fermi level it is lowest (0.20) at +0.15 eV."]}, "run_times": {"this_property": ["Our DFT code, r²SCAN single point with density of states, 2 runs (12 atoms, 225 k-points, 1,296-point k-mesh for the density of states): 15 to 19 s each on 16 vCPUs (AMD EPYC).", "Of these, the runs added for the analysis of the shells (methods run: r²SCAN) used 5.1 vCPU-minutes.", "Of these, the runs added for the analysis of the Fermi level (methods run: r²SCAN) used 4.0 vCPU-minutes.", "A calculation may also rest on runs that weren't added for it."]}}